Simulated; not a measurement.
{"material": "amorphous Ge₃₁As₁₂Te₄₇Se₁₀", "nominal_atomic_percent": {"As": 12.0, "Ge": 31.0, "Se": 10.0, "Te": 47.0}, "how_its_cells_were_made": "A learned potential (a NEP) cooled 6 melts of about 100 atoms (starting temperature 1200 K) at 0.7 K/ps, under 0.3 GPa, and another, PET-MAD, annealed them. VASP, in r²SCAN+rVV10 without spin, then relaxed each glass's atoms and volume at 0 K. The melts were cooled under a load, which was chosen to bring six trial glasses near their measured densities. So fast a quench leaves more disorder than a real glass has, and the composition may really crystallise or unmix.", "cell": "Number 1 of 6. One cell's values scatter about the glass's.", "atoms_in_the_cell": {"As": 12, "Ge": 31, "Se": 10, "Te": 47}, "structure": {"method": "A learned potential's quench, last relaxed in r²SCAN+rVV10 by our DFT code.", "cubic_cell_side_angstrom": 14.628, "positions_angstrom": {"As": [[1.13, 7.27, 9.62], [1.23, 5.16, 6.57], [9.56, 0.25, 11.23], [7.95, 13.22, 2.73], [10.21, 6.09, 0.03], [3.55, 10.84, 10.66], [5.09, 10.18, 2.96], [4.4, 1.48, 9.34], [9.96, 14.48, 8.87], [11.96, 2.19, 11.74], [8.74, 12.48, 8.33], [8.38, 3.36, 13.09]], "Ge": [[12.39, 1.56, 14.09], [4.52, 11.81, 14.2], [9.21, 14.22, 4.65], [5.68, 12.54, 3.42], [12.03, 9.1, 12.79], [8.73, 10.91, 3.14], [6.28, 3.52, 11.85], [5.96, 1.81, 4.11], [2.53, 3.09, 5.86], [5.87, 9.0, 4.92], [3.76, 4.79, 0.38], [10.26, 6.76, 8.1], [12.64, 9.87, 8.89], [2.3, 4.98, 2.45], [10.72, 13.12, 12.64], [7.66, 11.48, 11.63], [7.49, 7.28, 11.81], [0.11, 0.21, 5.45], [9.4, 1.51, 1.51], [3.35, 11.77, 6.12], [0.24, 3.99, 13.98], [2.04, 11.81, 2.18], [13.61, 7.09, 6.31], [9.83, 3.34, 6.0], [12.47, 14.43, 8.61], [13.03, 7.16, 2.07], [0.74, 10.75, 13.66], [7.22, 13.85, 11.1], [7.97, 4.87, 0.44], [4.79, 1.92, 12.89], [12.7, 3.47, 7.44]], "Se": [[4.18, 2.43, 0.5], [1.86, 1.07, 6.94], [5.1, 13.32, 5.6], [11.43, 14.13, 0.09], [12.56, 1.18, 6.61], [3.03, 1.69, 11.31], [1.51, 11.62, 4.54], [11.28, 3.12, 0.86], [6.68, 2.22, 9.9], [10.76, 0.94, 3.48]], "Te": [[0.18, 4.09, 8.74], [5.84, 6.4, 0.14], [4.12, 9.38, 6.83], [8.83, 11.9, 13.94], [14.52, 12.51, 0.93], [13.82, 0.62, 10.7], [14.29, 4.76, 1.92], [8.62, 5.81, 6.05], [9.58, 10.69, 10.03], [2.75, 9.74, 0.68], [8.18, 9.97, 5.54], [11.44, 8.78, 6.65], [2.23, 12.64, 8.38], [3.87, 13.67, 1.78], [7.95, 8.01, 9.08], [0.38, 1.44, 14.42], [13.91, 8.12, 14.37], [5.62, 6.47, 4.4], [2.54, 12.61, 12.42], [8.0, 3.66, 2.79], [7.16, 9.55, 1.54], [6.82, 5.54, 8.34], [5.32, 5.79, 11.02], [5.67, 9.83, 12.05], [3.1, 6.1, 8.2], [12.54, 12.28, 3.89], [5.12, 3.27, 6.21], [5.3, 13.6, 9.3], [13.12, 4.52, 12.13], [10.59, 6.56, 2.69], [9.7, 8.65, 13.97], [10.63, 12.36, 6.01], [7.68, 1.12, 6.13], [11.15, 10.64, 2.16], [12.86, 11.58, 12.15], [2.32, 2.51, 3.34], [2.38, 8.63, 11.56], [2.26, 5.23, 12.96], [14.34, 8.32, 3.97], [12.34, 4.7, 5.18], [12.28, 7.73, 10.58], [10.48, 3.5, 8.71], [6.3, 14.51, 13.51], [9.42, 5.32, 11.77], [2.82, 6.95, 4.09], [0.52, 9.15, 7.94], [14.14, 12.7, 7.29]]}}, "density": {"method": "The volume that VASP's r²SCAN+rVV10 gave after the learned potential's quench.", "known_error": "It was about 4% under the measured density in 32 chalcogenide glasses and films.", "g_per_cm3": 5.27}, "thermal_conductivity": {"method": "Calculated by the harmonic theory of Allen and Feldman, in r²SCAN+rVV10 without spin, by our plane-wave PAW DFT code. That relaxed the cell's atoms again at its volume, to 0.003 eV/Å, and found its force constants by perturbation theory, at 300 eV and Γ. They were interpolated to 4×4×4 wavevectors. The long-ranged forces of the Born charges are left out in this cell, where the filled and empty levels at that k-point, which may be a defect's, lie within 0.5 eV, and the levels there are smeared by 0.05 eV. A mode's diffusivity sums its couplings to the others by the heat flux, and we gave that sum's delta function a Gaussian's standard deviation of 0.33 meV, which is four spacings of the lower half of the modes. The modes have Bose–Einstein statistics, and the structure is frozen at every temperature. Anharmonicity, the long free paths of sound waves, any electrons' heat and a film's interfaces are left out.", "known_error": "It usually reads low, and it failed its check on changes. For about 35 chalcogenide glasses and films at room temperature, it gave a median of about 0.75 of the measured value, and 0.6 to 1.15 for eight in ten. Most bulk selenides read about 0.7, as did Ge₂Sb₂Te₅, the best-measured film, while one laboratory's films and two Te-rich glasses mostly read high. It followed the changes among bulk Ge–Ga–Se glasses, but among like tellurides it did worse than assuming none. Other temperatures are unchecked, and many such glasses soften or crystallise below 600 K.", "at_300_k_w_per_m_k": 0.15, "along_x_y_and_z_at_300_k_w_per_m_k": [0.158, 0.147, 0.144], "by_temperature_w_per_m_k": {"100 K": 0.14, "150 K": 0.146, "200 K": 0.148, "250 K": 0.149, "300 K": 0.15, "400 K": 0.15, "500 K": 0.151, "600 K": 0.151}}, "run_times": ["r²SCAN+rVV10 relaxation, perturbation theory and Allen–Feldman sums in our DFT code (100 atoms): 1,028 s on 16 vCPUs (AMD EPYC)."]}